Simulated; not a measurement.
{"fragment": "CHNC(CH3)NC", "formula": "C4H4N2", "face": "Ir(111)", "about": "Part of a network of reactions for the thermal atomic layer deposition of Ir on itself. The slab was cut from the crystal at rev-vdW-DF2's lattice (a = 3.859 Å), and is 11.1 Å thick, with its lowest 67% of atoms held. In rev-vdW-DF2's tests of this slab with Cl, CO and an adatom, a finer k-mesh than the energies' moved an energy of adsorption by up to 0.02 eV (1.0%), a wider cell (where the site was the same) by 0.05 eV (2.3%), and more held layers by 0.06 eV (2.9%), where the percentages are of those energies' mean size.", "method": "Plane-wave PAW DFT. rev-vdW-DF2 made the structures and vibrations, from starts that learned potentials proposed, and r²SCAN+rVV10, optB88-vdW and RPBE are single points on those structures. optB88-vdW is close kin to rev-vdW-DF2, so their agreement shows little, and RPBE has no dispersion, so it binds large fragments too weakly. A star marks what is adsorbed. Each fragment is alone in its cell on a clean face, where a film that grows is crowded and rough. Energies are electronic, with no zero-point energy unless they say so. The slab is Ir96, with its lowest 64 atoms held, in a cell of 1.03 nm² by 30 Å, with a dipole correction. Its k-mesh is 2×2 shifted for structures and 3×3 shifted for energies, which are extrapolated from a Gaussian smearing of 0.2 eV. Each energy had a search for lower electronic states. rev-vdW-DF2's also tested for a magnet, and the other methods have spin only where it found one. Free molecules and solids were relaxed in rev-vdW-DF2 too, in cells and meshes of their own, and each method has one cutoff for them and the slab. Atoms count as bonded within 1.22 times the sum of their covalent radii plus 0.1 Å, and hollows of different stacking aren't told apart. Wavenumbers are with the slab held still, so by the reduced mass the stretch of a bond to one of its atoms is too low, by up to about half where that atom is much the lighter.", "search": "The learned potential PET-MAD relaxed 112 starts, which were made by docking it at random sites. It then tried 96 changes to the lowest. Another learned potential relaxed 144 more starts. DFT relaxed 5 of the proposed structures.", "known_errors": ["Against 9 binding energies of H, O and small molecules on Ru, Rh and Ir, derived from measurements, the mean absolute error was 0.33 eV (29% of the mean size) in rev-vdW-DF2, 0.49 (43%) in r²SCAN+rVV10, 0.33 (29%) in optB88-vdW and 0.29 (25%) in RPBE. In rev-vdW-DF2, all of them were too strong. RPBE's error is mostly that of NH₃ and two alkanes, which it binds too weakly or not at all. In rev-vdW-DF2, 7 differences between them of over 0.2 eV (0.61 on average) were 25% off, and 100% had the right sign. So rev-vdW-DF2 missed our pass mark (0.2 eV and 25%, with differences under 50% off and 85% right in sign). Trends between faces are barely tested. No measured case had a halogen, a precursor or a large ligand, or was on Mo or a compound.", "A random 75 early fragments were searched again, about three times as hard and from another seed. In rev-vdW-DF2 that found a state over 0.1 eV lower (3% of a mean formation energy) in 6 of them, by at most 0.8 eV. The larger ones among them had had about 50 to 65 starts on PET-MAD, where later ones have 112."], "first_starts_that_became_something_else_on_PET-MAD": {"CNC(CH3)NC* + H*": 5, "cyclo[C(CH3)NCCHN]*": 2, "CH3CNC* + HCN*": 1}, "formation_energy_eV": {"reaction": "4 CH4(g) + 2 NH3(g) → CHNC(CH3)NC* + 9 H2(g)", "rev-vdW-DF2": 4.29, "r²SCAN+rVV10": 4.85, "optB88-vdW": 4.34, "RPBE": 6.19, "range": "1.90 eV, 39% of their mean size (0.56 eV without RPBE)", "signs": "agree"}, "in_rev-vdW-DF2": {"bonded": "C to 3 Ir; N to 1 Ir; C to 2 Ir", "bonds_to_the_slab_Å": {"C1–Ir(s)": [2.03, 2.03, 2.15], "N8–Ir(s)": [1.99], "C9–Ir(s)": [2.12, 2.12]}, "own_bonds_Å": {"C1–N2": 1.33, "N2–C3": 1.33, "C3–C4": 1.49, "C3–N8": 1.36, "N8–C9": 1.38}, "bader_charge_e": -0.58, "bader_charges_e": {"C1": 0.2, "N2": -1.12, "C3": 1.01, "C4": 0.04, "N8": -1.11, "C9": 0.21}, "work_function_eV": {"clean": 5.75, "with_it": 4.86}, "d_band_centre_of_the_bonded_atoms_when_clean_eV": -2.13, "largest_move_of_a_slab_atom_Å": 0.12, "wavenumbers_cm-1": "71 90 159 225 251 274 351 380 432 473 548 581 636 672 761 859 977 1015 1154 1176 1243 1325 1359 1417 1427 1451 2948 2993 3000 3069", "poses_and_their_eV_above_it_on_the_structures_mesh": [["C to 3 Ir; N to 1 Ir; C to 2 Ir", 0.0], ["C to 3 Ir; N to 1 Ir; C to 1 Ir", 0.08], ["C to 3 Ir; N to 1 Ir; C to 1 Ir", 0.15], ["C to 1 Ir; N to 1 Ir; C to 2 Ir", 0.39]], "structure_Å": "C1 0.00 0.00 1.42; N2 0.00 -0.32 2.70; C3 0.01 -1.62 2.98; C4 0.01 -2.16 4.37; H5 0.04 -1.33 5.08; H6 -0.89 -2.77 4.55; H7 0.88 -2.81 4.54; N8 0.01 -2.46 1.91; C9 0.01 -3.82 1.70; H10 0.01 -4.49 2.58; Ir(s) 0.01 -1.69 0.08; Ir(s) -1.39 0.69 0.11; Ir(s) 1.40 0.68 0.11; Ir(s) -1.35 -4.11 0.11; Ir(s) 1.37 -4.11 0.10"}, "run_times": ["a search for a fragment's poses with the learned potential PET-MAD (106 atoms): 695 s on 16 vCPUs (AMD EPYC).", "relaxations with a learned potential, and not DFT (106 atoms): 20 s on one shared H100.", "rev-vdW-DF2 relaxation of a slab, 6 runs (96 to 106 atoms): 58 to 1,172 s each on 16 vCPUs (AMD EPYC, Intel Xeon).", "rev-vdW-DF2 single point on a slab, with a search for lower electronic states, 3 runs (96 to 106 atoms): 37 to 553 s each on 16 vCPUs (AMD EPYC).", "r²SCAN+rVV10 single point on a slab, with a search for lower electronic states, 2 runs (96 to 106 atoms): 269 to 276 s each on 16 vCPUs (AMD EPYC).", "optB88-vdW single point on a slab, with a search for lower electronic states, 2 runs (96 to 106 atoms): 70 to 83 s each on 16 vCPUs (AMD EPYC).", "RPBE single point on a slab, with a search for lower electronic states, 2 runs (96 to 106 atoms): 52 to 249 s each on 16 vCPUs (AMD EPYC, Intel Xeon).", "rev-vdW-DF2 force constants of an adsorbate by finite differences in the DFT code, 2 runs (106 atoms): 810 to 1,084 s each on 16 vCPUs (AMD EPYC, Intel Xeon)."]}